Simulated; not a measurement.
{"formula": "C28H16Cu2FeN12", "space_group": "P-1", "property": "point defect", "of": {"defect": "O on N's site", "site": ["N", "2i", 0.1988, 0.7872, 0.0223]}, "method": {"name": "r²SCAN+rVV10 supercell at one k-point, searched from several starting structures in PBEsol, corrected for its size, and set against HSE06's band edges", "program": "VASP 6.6.1, with our DFT code for the band edges and the permittivity, and pydefect 0.10.1 for the correction"}, "notes": ["Charges from +1 to −1 were calculated, in a supercell of 118 atoms whose images lie 9.3 Å apart. There, at one mean-value k-point, away from Γ, VASP relaxed twelve defect structures with PBEsol, and then, with r²SCAN+rVV10, the best at each charge that the defect held. A relaxation stops, often at its first step in the second functional, once it is predicted to gain under 4 meV more in the first or 8 meV in the second, and that gain is counted. One that runs out of steps may have up to 50 meV left. The size correction (after Kumagai and Oba) uses a static permittivity of 3.6 to 4.7 by axis. Of three sites it is on the one that is lowest at a charge of +1, by 0.78 and 2.08 eV in PBEsol. Its other charges were started only there, and on another site its levels may differ. Of the six sites that N has, only three were calculated.", "The remaining notes are on the crystal's structure and ground state.", "The gap in r²SCAN+rVV10 is typically 20 to 30% too narrow, by our tests."], "caution": "Some of these results are doubtful; see the notes after them.", "structure": {"cell": {"a": 6.69, "b": 7.605, "c": 13.37, "alpha": 75.41, "beta": 84.65, "gamma": 80.38}, "sites": [["Fe", "1a", 0, 0, 0], ["Cu", "2i", 0.4348, 0.398, 0.082], ["C", "2i", 0.0087, 0.8386, 0.2177], ["C", "2i", 0.0361, 0.6034, 0.7638], ["C", "2i", 0.0604, 0.2433, 0.6825], ["C", "2i", 0.0617, 0.7098, 0.6646], ["C", "2i", 0.0892, 0.6588, 0.3881], ["C", "2i", 0.1902, 0.5702, 0.8314], ["C", "2i", 0.2449, 0.7796, 0.6368], ["C", "2i", 0.2688, 0.242, 0.6592], ["C", "2i", 0.2742, 0.8943, 0.5364], ["C", "2i", 0.275, 0.2205, 0.0748], ["C", "2i", 0.3149, 0.651, 0.0364], ["C", "2i", 0.3172, 0.0879, 0.8375], ["C", "2i", 0.3939, 0.7401, 0.7091], ["C", "2i", 0.3969, 0.1599, 0.7389], ["N", "2i", 0.1166, 0.0879, 0.8591], ["N", "2i", 0.1721, 0.1294, 0.0511], ["N", "2i", 0.1988, 0.7872, 0.0223], ["N", "2i", 0.2175, 0.5731, 0.4399], ["N", "2i", 0.2918, 0.9892, 0.4547], ["N", "2i", 0.3662, 0.6381, 0.8052], ["H", "2i", 0.0557, 0.259, 0.3902], ["H", "2i", 0.1034, 0.4526, 0.2094], ["H", "2i", 0.1686, 0.8395, 0.1974], ["H", "2i", 0.1736, 0.4882, 0.9099], ["H", "2i", 0.3256, 0.3065, 0.5825], ["H", "2i", 0.4137, 0.0283, 0.9017], ["H", "2i", 0.4405, 0.8478, 0.2754], ["H", "2i", 0.4641, 0.2055, 0.3108]], "relaxed_in": "r²SCAN+rVV10", "starting_structure": "a measured one from the Crystallography Open Database"}, "values": {"host_band_gap_eV": 2.72, "stable_charges": [1, 0], "transition_levels": [{"charges": "+1/0", "above_valence_band_eV": 1.72, "below_conduction_band_eV": 1.0}], "formation_energy_with_fermi_level_at_valence_band_top_eV": {"+1": 0.52, "0": 2.24, "-1": 5.68}, "formation_energy_with_fermi_level_in_mid_gap_eV": 1.88, "growth_for_these_energies": {"chemical_potentials_from_elements_at_0_K_eV": {"O": -2.76, "N": -0.14}, "in_equilibrium_with": ["the phases into which the crystal would decompose, in its place", "elemental C", "solid FeN from the Materials Project", "solid NH₃ from the Materials Project", "solid C₃H₆N₆", "solid Fe₃O₄ from the Materials Project"]}, "unpaired_electrons": {"+1": 0, "0": 1}, "capture_of_a_carrier": {"charge_before": 0, "captures": "hole", "zero_phonon_line_eV": 1.72, "relaxation_energy_eV": 0.24, "mean_phonon_energy_meV": 96, "huang_rhys_factor": null, "classical_barrier_to_nonradiative_capture_eV": 2.27, "emission_peak_if_radiative_eV": 1.48, "emission_width_at_300_K_eV": 0.37}}, "ground_state": {"method": "r²SCAN+rVV10", "program": "our DFT code", "energy_above_hull_meV_per_atom": 283, "magnetic_order": "none"}, "notes_on_the_results": {"notes": ["Aligned by the mean electrostatic potential, HSE06's valence-band top lies 0.83 eV below r²SCAN+rVV10's, and its conduction-band bottom 0.39 eV above r²SCAN+rVV10's, whose gap is 1.50 eV with the supercell's settings. Unless it is said below, a deep level stays put while those edges move, so its depth changes by that edge's shift.", "At a charge of +1, it has 1 C at 1.17 Å, where N had 1 C at 1.17 Å. At a charge of 0, with one unpaired electron and 43% of the atoms' spin on one C, one Fe and one O, it has 1 C at 1.20 Å, where N had 1 C at 1.17 Å.", "By these energies the crystal can't form from H₂ and N₂ at 1000 K and 1 bar (−0.71 eV for H and −1.03 eV for N), so, of the growths that its competing phases allow, the one that needs the least of those gases is taken, whether or not it is the best. These energies put the crystal 283 meV per atom above its competing phases of other formulas, so it is taken as level with them, which narrows the chemical potentials' range or fixes them.", "At a charge of 0 the defect can capture a hole from the valence-band top, which frees 1.72 eV. The atoms then move, by 2.3 amu^½ Å in mass-weighted distance, and give 0.24 eV to phonons, so the emission peaks at 1.48 eV. Of that relaxation, 0.05 eV is the correction for the cell's size, mostly for the ions' polarisation beyond it. The motion and its forces are only those within the cell. By the forces that set off that motion, the phonons' mean energy is 96 meV, and so the Huang–Rhys factor is 2.5. That makes the band 0.36 eV wide at half its height in the cold, and 0.37 eV at 300 K. The two states' parabolas cross 2.3 eV up, which is the classical barrier to capture without light. Any error in HSE06's gap passes into these energies. Stiff modes rule the phonons' mean energy, and far softer ones the atoms' motion, so that Huang–Rhys factor can't be trusted. In our tests in GaN, this method's emission peaks were 0.15 to 0.9 eV too low.", "At a charge of −1 the extra electrons spread widely from each of the search's usual starting structures that settled in PBEsol, whose conduction band lies too low. A DX centre isn't ruled out.", "No growth is in equilibrium with so unstable a crystal. Its own atoms' chemical potentials are on average 0.28 eV higher than those that are used, and one element's may be many times that, which would shift the formation energies, but not the levels.", "At a charge of −1, where it isn't stable, the last carriers may be the band's own, which only so small a cell holds near the defect. Only the nearest neighbours are listed, so longer bonds may be left out. HSE06 may make the gap of a non-magnetic compound of Fe far too wide, as it does pyrite's by over 1 eV, so levels may lie nearer one edge or both than is given. The edges' error also passes into the formation energies of charged states, and of those with a shallow or localised carrier.", "The remaining notes are on the crystal's structure and ground state.", "Its volume ends 6% smaller than in the measured structure from which it began. The calculation leaves out thermal and zero-point expansion."], "on_the_method": {"known_error": "Twenty donors' levels were 0.15 eV from measured ones on average, but the seven deeper than 0.1 eV were 0.4 off and the worst 1.4; formation energies were 0.5 eV off for Schottky and Frenkel pairs, nearly all in halides, and a like calculation of neutral oxygen vacancies was 0.8 eV off."}}, "run_times": {"this_property": ["Our DFT code, r²SCAN single point, 2 runs (59 atoms): 10 s (18 k-points) and 24 s (80 k-points) on 16 vCPUs (AMD EPYC).", "Our DFT code, r²SCAN single point with band energies, 4 runs (59 atoms): from 16 s (18 k-points, bands at 15 k-points) to 33 s (18 k-points, bands at 88 k-points) on 16 vCPUs (AMD EPYC), summing to 95 s.", "Our DFT code, HSE06 single point with band energies (59 atoms, 18 k-points, bands at 6 k-points): 7.2 min on 32 vCPUs (AMD EPYC).", "Our DFT code, r²SCAN DFPT Γ-point phonons, permittivity and Born charges with their ground state (59 atoms, 40 k-points, further k-points of its own for the field's response): 7.5 min on 16 vCPUs (Intel Xeon).", "pydefect, finite-size charge corrections, 13 runs: 2 to 3 s each on 4 vCPUs, summing to 37 s.", "Its runs, timed or not, include those on the perfect crystal, and any on an element, but not those behind its hull of competing phases."]}}